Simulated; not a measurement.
{"formula": "Tl3V2Br9", "space_group": "P6_3/mmc", "property": "electric field gradients and quadrupole couplings", "method": {"name": "r²SCAN+U+rVV10 (U = 1 eV on V)", "program": "dft", "known_error": "In our tests on 74 crystals, none a known magnet or with a U, 83 quadrupole couplings lay typically 10% from the measured ones, but small ones can be far off, and in four salts with nearly degenerate d orbitals Fe's Mössbauer splittings were mostly 1.6 to 3 times too large."}, "notes": ["The gradients are for atoms at rest. Vzz is the tensor's principal value of largest size. A coupling is the size of eQVzz/h, for the isotope's tabulated quadrupole moment Q (Stone, IAEA, INDC(NDS)-0833, 2021). A site's number counts its element's sites in the structure's order.", "Spin–orbit coupling is left out, which can move the gradients at and beside Tl. In our tests it moved some heavy elements' by next to nothing, and Bi's in Bi₂Se₃ by over half.", "We haven't compared a gradient at Tl1 and Tl2 with measurement, so the known error doesn't cover it.", "The gradients are those of the magnetic state, whose order, uneven filling of the orbitals or slight distortion can give a site a gradient or an asymmetry that the structure's symmetry forbids. Where it makes a site's atoms differ, the largest is given. An NQR line leaves out the hyperfine field of that order, which would split it.", "The remaining notes are on the crystal's structure and ground state.", "In our tests on five chlorides and bromides, the gap in r²SCAN with a U was up to 1.5 eV too narrow.", "r²SCAN+U+rVV10 can choose the wrong magnetic order, or give one to a crystal that really has none."], "caution": "The crystal's structure or ground state is in some doubt; see the notes after the results.", "values": {"sites": {"Tl1": {"Vzz_1e21_V_per_m2": -0.179, "asymmetry": 0.0}, "Tl2": {"Vzz_1e21_V_per_m2": 0.81, "asymmetry": 0.0}, "V": {"Vzz_1e21_V_per_m2": 7.09, "asymmetry": 0.0, "isotope": "51V", "quadrupole_coupling_size_MHz": 8.91, "highest_NQR_line_MHz": 1.91}, "Br1": {"Vzz_1e21_V_per_m2": -17.5, "asymmetry": 0.48, "Vzz_axis": "at right angles to c", "isotope": "79Br", "quadrupole_coupling_size_MHz": 131, "highest_NQR_line_MHz": 67.9}, "Br2": {"Vzz_1e21_V_per_m2": 15.0, "asymmetry": 0.65, "Vzz_axis": "towards a neighbouring V", "isotope": "79Br", "quadrupole_coupling_size_MHz": 112, "highest_NQR_line_MHz": 59.8}}}, "structure": {"cell": {"a": 7.245, "c": 18.184}, "sites": [["Tl", "2b", 0, 0, 0.25], ["Tl", "4f", "1/3", "2/3", 0.0613], ["V", "4f", "1/3", "2/3", 0.6582], ["Br", "6h", 0.505, 0.01, 0.25], ["Br", "12k", 0.1676, 0.3352, 0.5859]], "relaxed_in": "r²SCAN+U+rVV10 (U = 1 eV on V)", "starting_structure": "a guess, made by putting other elements into another crystal's structure, and relaxing or resizing it with learned potentials"}, "ground_state": {"method": "r²SCAN+U+rVV10", "program": "dft", "energy_above_hull_meV_per_atom": 0, "magnetic_order": "antiferromagnetic"}, "notes_on_the_results": {"notes": ["By Löwdin's projections, Br1's p orbital along the axis of Vzz holds 1.88 electrons, and the two across it 1.76 each on average; Br2's p orbital along the axis of Vzz holds 1.70 electrons, and the two across it 1.83 each on average. These counts move charge from anions to cations, so they compare only between sites with like neighbours, and to about 0.03 electron. In our tests an imbalance of under 0.2 electron followed the gradient poorly.", "The remaining notes are on the crystal's structure and ground state.", "The electrons with a U may settle in several states, and this is the lowest that a search found in this cell."]}, "run_times": {"this_property": ["r²SCAN+U+rVV10 single point with electric field gradients (28 atoms, 50 k-points, spin-polarised): 67 s on 16 vCPUs (Intel Xeon).", "r²SCAN+U+rVV10 single point (28 atoms, 50 k-points, spin-polarised): 87 s on 16 vCPUs (Intel Xeon).", "Together these used 41 vCPU-minutes."]}}